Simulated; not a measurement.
{"formula": "Cs10CaSn12", "space_group": "I-43m", "property": "relaxed structure and formation energy", "method": {"name": "r²SCAN", "program": "dft", "known_error": "On alloys and other crystals with few anions or none in our tests, it missed measured formation enthalpies by 0.05 eV per atom and volumes by 1.5% on average. Its competing phases and elements may have used any of our builds. Put on one zero, their energies agreed within 0.13 meV per atom in nine of ten, but about one magnetic run in fifty ended in another state."}, "notes": ["A learned potential took the relaxation's first steps, and DFT finished it. No distortion of lower symmetry was looked for, except any that an order of spins or orbitals brings, so the crystal may be unstable against one.", "The values with spin–orbit coupling rest on a further run, with no atom moved. All the others leave it out.", "The hull is built from a list of measured and predicted phases of these elements, in the same method. Most of those were relaxed by a learned potential and then loosely by DFT, which in a few left the potential's cell as it was.", "A label such as Cs1 counts that element's sites, in the structure's order.", "The formation energy is relative to bcc Cs, fcc Ca and grey Sn.", "Our list of phases has no other structure of this formula, so none was compared.", "The gap in r²SCAN is typically 20 to 30% too narrow, by our tests."], "structure": {"cell": {"a": 12.784}, "sites": [["Cs", "8c", 0.2063, 0.2063, 0.2063], ["Cs", "12d", 0.25, 0.5, 0], ["Ca", "2a", 0, 0, 0], ["Sn", "24g", 0.0805, 0.0805, 0.7524]], "relaxed_in": "r²SCAN", "before_relaxation": {"source": "a guess, made by putting other elements into another crystal's structure, and relaxing or resizing it with learned potentials", "space_group": "I-43m", "cell": {"a": 12.734}, "sites": [["Cs", "8c", 0.2043, 0.2043, 0.2043], ["Cs", "12d", 0.25, 0.5, 0], ["Ca", "2a", 0, 0, 0], ["Sn", "24g", 0.0812, 0.0812, 0.7529]]}}, "values": {"formation_energy_eV_per_atom": -0.423, "energy_above_hull_meV_per_atom": 12, "cohesive_energy_eV_per_atom": 2.51, "band_gap_eV": 1.24, "gap_is_direct": false, "least_direct_gap_eV": 1.32, "density_g_per_cm3": 4.44, "volume_Å3_per_atom": 45.42, "magnetic_order": "none", "formation_energy_with_spin_orbit_eV_per_atom": -0.425, "band_gap_with_spin_orbit_eV": 1.22, "least_direct_gap_with_spin_orbit_eV": 1.29, "dimensions_of_bonding": 3, "is_polar": false, "nearest_neighbours_Å": {"Sn–Sn": 2.91, "Ca–Sn": 3.48, "Cs–Sn": 3.9}, "neighbours": {"Cs1": "9 Sn (3 at 3.90 and 6 at 4.04 Å), 1 Ca at 4.57 Å and 6 Cs at 4.62 Å", "Cs2": "4 Sn at 4.02 Å and 8 Cs (4 at 4.52 and 4 at 4.62 Å)", "Ca": "12 Sn at 3.48 Å", "Sn": "3 Sn (1 at 2.91 and 2 at 3.02 Å), 1 Ca at 3.48 Å and 5 Cs (1 at 3.90, 2 at 4.02 and 2 at 4.04 Å)"}, "lowest_mixture_of_other_formulas": [{"formula": "CsSn", "space_group": "P-43n", "share_of_atoms": 0.87, "formation_energy_eV_per_atom": -0.419, "structure_is_from": "the Materials Project"}, {"formula": "CaSn2", "space_group": "R-3m", "share_of_atoms": 0.13, "formation_energy_eV_per_atom": -0.548, "structure_is_by_analogy": true}], "energy_above_that_mixture_meV_per_atom": 12}, "notes_on_the_results": {"notes": ["The relaxed crystal is itself among the listed phases, one built by analogy with a form of Na₁₀CaSn₁₂.", "No moments survive from a start with parallel spins.", "The band gap is indirect, from N to a point near k = (0.54, 0.43, 0.42). At their nearest, the two edges' k-points lie 0.21 Å⁻¹ apart. The least direct gap lies at a point near k = (0.51, 0.46, 0.26). Here k is in the reciprocal axes of the conventional cell."]}, "run_times": {"relaxation_and_ground_state": ["The learned potential PET-MAD, first guess at the structure, which DFT may not use (23 atoms): 11 s on 4 vCPUs (AMD EPYC).", "r²SCAN single point, 2 runs (23 atoms, 2×2×2 k-mesh): 14 s and 28 s (spin-polarised) on 4 vCPUs (Intel Xeon).", "r²SCAN relaxation (23 atoms, 2×2×2 k-mesh, 5 steps): 43 s on 4 vCPUs (Intel Xeon).", "r²SCAN relaxation (23 atoms, 32 k-points, 2 steps): 19 s on 16 vCPUs (Intel Xeon).", "r²SCAN single point with band energies, 2 runs (23 atoms, 2×2×2 k-mesh): 36 s (bands at 8 k-points) and 44 s (bands at 7 k-points) on 4 vCPUs (Intel Xeon).", "r²SCAN single point with band energies (23 atoms, 2×2×2 k-mesh, bands at 31 k-points): 79 s on 16 vCPUs (Intel Xeon).", "r²SCAN+SOC single point with band energies (23 atoms, 2×2×2 k-mesh, bands at 6 k-points): 21 s on 16 vCPUs (AMD EPYC).", "Together these used 43 vCPU-minutes."]}}